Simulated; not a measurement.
{"title": "Diffusion of Ag through Ta₂N, by Ta vacancies", "series": ["Ag in conducting nitrides, on a metal's site", "Guests in Ta₂N, on the Ta site"], "method": "Plane-wave PAW DFT in our DFT code, in a neutral periodic cell of the ideal crystal, of fixed size, at 0 K, with no zero-point energy or spin–orbit coupling. The learned potential PET-OMat-S 1.0 proposed starting structures, and gives none of the values. r²SCAN relaxed them with quicker settings: a 2×2×2 k-mesh, a smearing of 0.2 eV, coarser grids, larger cores for a host's late metals, and plane waves that fade out around 390 eV. r²SCAN's energies are single points at those structures, on a 6×6×6 mesh (interpolated from a coarser one) with that cutoff at 510 eV and a search for lower electronic and magnetic states, and are extrapolated from a smearing of 0.1 eV to none. PBEsol, RPBE and optB86b-vdW gave single points on the coarse mesh, with spin only where r²SCAN has moments and with those structures stretched to each one's own lattice, and take r²SCAN's correction for the mesh. HSE06 did likewise at r²SCAN's lattice, for r²SCAN's lowest form and highest saddle alone, though a hybrid on so coarse a mesh is unreliable in a conductor. Tantalum has 13 valence electrons.", "search": "The potential found 26 forms and tried 108 paths between them. r²SCAN then made 20 relaxations, screened the saddles that could matter by single points, and made 21 climbing-image elastic bands, from bent starts. No saddle's vibrations were calculated. The search allows one vacancy, within 5.5 Å of the guest, and at most one host atom on a wrong site, so it leaves out clusters of vacancies. This is diffusion through the perfect lattice, while in a real film grain boundaries are often much faster.", "definitions": "The migration barrier is the highest saddle of the lowest path found on which the guest can travel without end, over the defect's lowest form. The pair has to travel as a whole, so the vacancy must also get round the guest, or leave it and come back. A binding energy is positive where the two attract. The activation energies are the highest saddle over the lone guest on its site, with and without the cost of making the vacancy, and hold at low temperature while few guests are paired. But where a vacancy costs less than the binding energy, most guests on these sites are paired in equilibrium, so the one with equilibrium vacancies counts from the pair, and equals the migration barrier. Clusters aren't allowed for. A guest that prefers another sort of site has to pay that difference too. A removed host atom goes to a reservoir at either of two limits. Each is where the host meets that pure element (body-centred cubic Ta; N₂ gas) or, if that comes first, where the other element's vacancies cost nothing. Each method has its own limits, which are named as in r²SCAN. These are outer bounds, which ignore antisites, the host's other compounds and any that the guest would form. A relaxation volume is by how much the defect would swell the crystal at a fixed shape (which the bulk modulus also assumes), and directions are on the conventional cell's three axes.", "known_errors": "Against measurements, the main method's activation energies with equilibrium vacancies, taken at a pure element's chemical potential or midway between the two and not at these records' narrower limits, were 51% off on average (2.25 eV, and at worst 101% too high, for Mo in MoSi₂) for 10 cases in TiC, ZrC, NbC, NiAl, MoSi₂, TiSi₂, CoSi₂ and TiN, and 9 were too high. That misses our mark for the values. The other functionals erred alike. The cell's size and the search's limits explain a part. The rest, which wasn't tested, is probably that real samples are off stoichiometry, and diffuse by clusters of defects or along boundaries. So diffusion in a real film may be many decades faster. The barrier wasn't checked apart from the other terms. In tests, a final mesh 1.6 times as dense moved 9 barriers by 0.01 eV on average (0.4% of their size, and 0.03 eV at most), and 21 vacancies' formation energies by 0.03 eV on average (1.4% of their size, and 0.13 eV at most). Cells of twice the size moved 14 barriers by 0.09 eV on average (3.0% of their size, and 0.39 eV at most), and 12 vacancies' formation energies by 0.07 eV on average (2.3% of their size, and 0.29 eV at most). VASP in our DFT code's place moved 7 barriers by 0.01 eV on average (0.3% of their size, and 0.02 eV at most), and 4 vacancies' formation energies by 0.01 eV on average (0.3% of their size, and 0.02 eV at most). The search can miss a lower path or form. Of 53 routes that a test searched again, twice as hard and with other potentials, 4 ended with a saddle or a resting form over 0.1 eV lower, and 2 with one that much higher, by up to 23% of the barrier. Binding energies are less sure in proportion. The denser mesh moved 7 of them by 0.03 eV on average (9% of their size, and 0.06 eV at most), and the larger cells moved 10 by 0.04 eV (10%, and 0.14 eV at most).", "host": {"name": "Ta₂N", "structure": "ε-Fe₂N type, a hexagonal metal with half its octahedral holes filled", "space_group": "P-31m (162)", "r²SCAN lattice constants, Å": [5.29, 5.29, 4.931], "r²SCAN bulk modulus, GPa": 298, "supercell": "108 sites, at least 11.67 Å from their images", "formation energy, eV per atom": {"r²SCAN": -1.03, "PBEsol": -1.06, "RPBE": -0.78, "optB86b-vdW": -1.03}, "r²SCAN mean Bader charges, e": {"Ta": 0.93, "N": -1.86}, "r²SCAN chemical potentials, in eV from the pure elements'": {"Ta-rich": {"Ta": 0.0, "N": -3.09}, "N-rich": {"Ta": -1.54, "N": 0.0}}}, "values": {"migration barrier, eV": {"r²SCAN": 4.05, "PBEsol": 4.08, "RPBE": 3.86, "optB86b-vdW": 3.96, "HSE06": 4.25}, "vacancy's formation energy, eV": {"against pure Ta": {"r²SCAN": 2.55, "PBEsol": 2.77, "RPBE": 2.24, "optB86b-vdW": 2.67}, "Ta-rich": {"r²SCAN": 2.55, "PBEsol": 2.77, "RPBE": 2.24, "optB86b-vdW": 2.67}, "N-rich": {"r²SCAN": 1.0, "PBEsol": 1.18, "RPBE": 1.06, "optB86b-vdW": 1.12}}, "activation energy with equilibrium vacancies, eV": {"Ta-rich": {"r²SCAN": 6.17, "PBEsol": 6.44, "RPBE": 5.67, "optB86b-vdW": 6.19}, "N-rich": {"r²SCAN": 4.63, "PBEsol": 4.85, "RPBE": 4.49, "optB86b-vdW": 4.64}}, "binding energy of the lowest pair, eV": {"r²SCAN": 0.43, "PBEsol": 0.41, "RPBE": 0.42, "optB86b-vdW": 0.44}, "activation energy at a fixed concentration of vacancies, eV": {"r²SCAN": 3.63, "PBEsol": 3.67, "RPBE": 3.43, "optB86b-vdW": 3.52}, "r²SCAN binding energy of a pair 5.26 Å apart, partly with the quicker settings, eV": 0.02, "the path's highest hop that moves the guest": {"in which": "the guest moves 2.56 Å", "its top over the lowest pair, eV": {"r²SCAN": 0.87, "PBEsol": 0.87, "RPBE": 0.8, "optB86b-vdW": 0.86}}, "directions": "That barrier is for travel within the (0 0 1) plane or any equivalent. A vacancy that goes further than 5.5 Å from the guest wasn't tried, and might open more directions at that barrier.", "migration barrier in all three dimensions (an upper bound), eV": {"r²SCAN": 4.2, "PBEsol": 4.08, "RPBE": 3.99, "optB86b-vdW": 4.01}, "agreement": "r²SCAN, PBEsol, RPBE and optB86b-vdW put the migration barrier from 3.86 to 4.08 eV, a spread of 5% of r²SCAN's value."}, "rates": {"about": "Each is log₁₀ of a rate in s⁻¹, as ν exp(−E/kT) with that functional's energy. ν is 3.4 THz, the frequency in a sine-shaped well of the limiting hop's r²SCAN height, length and mass. That leaves out the entropy and the number of equivalent hops, which can add two or more decades, and an error of 0.1 eV is 0.75 decades at 400 °C.", "one pair's passages over the highest saddle": {"100 °C": {"r²SCAN": -42.2, "PBEsol": -42.6, "RPBE": -39.5, "optB86b-vdW": -40.9}, "400 °C": {"r²SCAN": -17.8, "PBEsol": -18.0, "RPBE": -16.3, "optB86b-vdW": -17.1}, "800 °C": {"r²SCAN": -6.5, "PBEsol": -6.6, "RPBE": -5.6, "optB86b-vdW": -6.0}}}, "the lowest form, in r²SCAN": {"form": "The guest is on a site of Ta, 0.57 Å from its centre. Empty site: Ta (2.4 Å from the guest).", "guest's nearest atoms' distances, Å": {"N": [2.34, 2.48, 2.48], "Ta": [2.78, 2.78, 2.81, 2.81]}, "guest's Bader charge, e": -0.18, "guest's Bader volume, Å³": 18.0, "guest's moment, μB": 0.0, "relaxation volume, Å³": -2.3, "atoms around the guest (x y z from it, Å)": "N 2.18 0.00 0.86; N -0.60 1.60 -1.80; N -0.60 -1.60 -1.80; Ta 1.19 1.52 2.00; Ta 1.19 -1.53 2.00; Ta -2.33 1.51 -0.46; Ta -2.33 -1.51 -0.46; Ta 0.28 3.01 -0.47; Ta 0.28 -3.01 -0.47; Ta -1.44 0.00 -2.91; N -3.22 0.00 0.72; Ta 2.93 1.51 -0.43; Ta 2.93 -1.51 -0.43"}, "the highest saddle, in r²SCAN": {"on a hop in which": "an atom of Ta moves 2.84 Å", "that atom's nearest atoms' distances, Å": {"N": [2.06, 2.51, 2.67], "Ta": [2.6, 2.61]}, "guest's nearest atoms' distances, Å": {"N": [2.35, 2.38, 2.39], "Ta": [2.85, 2.85, 2.87, 2.97, 2.99, 3.02]}, "guest's Bader charge, e": -0.2, "guest's Bader volume, Å³": 16.1, "guest's moment, μB": 0.0, "relaxation volume, Å³": 1.3, "atoms around the guest (x y z from it, Å)": "N 2.07 0.02 1.11; N -0.82 -1.68 -1.48; N -0.82 1.64 -1.53; Ta -1.69 -0.05 2.29; Ta -0.74 -2.54 1.04; Ta 1.02 1.55 2.19; Ta -2.51 1.58 -0.22; Ta 1.21 -1.41 2.35; Ta -2.63 -1.44 -0.35; Ta 0.11 3.05 -0.22; Ta -1.68 0.02 -2.64; Ta 2.71 -1.58 -0.17; Ta 2.77 1.51 -0.19; Ta 0.92 -1.55 -2.61; Ta 0.93 1.52 -2.71"}, "path": {"about": "Energies here are r²SCAN's with the quicker settings, over form A, which is the lowest with the final ones. These hops can be repeated without end, and each round advances the guest by 4.58 Å along [2 1 0] on average.", "forms": {"A": {"energy, eV": 0.0, "form": "The guest is on a site of Ta, 0.57 Å from its centre. Empty site: Ta (2.4 Å from the guest)."}, "B": {"energy, eV": 0.63, "form": "The guest is on a site of Ta, 0.32 Å from its centre. Empty site: Ta (4.1 Å from the guest)."}, "C": {"energy, eV": 0.49, "form": "The guest is on a site of Ta, 0.37 Å from its centre. Empty site: Ta (2.8 Å from the guest)."}, "D": {"energy, eV": 0.43, "form": "The guest is on a site of Ta, 0.38 Å from its centre. Empty site: Ta (2.8 Å from the guest)."}, "E": {"energy, eV": 0.51, "form": "The guest is on a site of Ta, 0.33 Å from its centre. Empty site: Ta (5.0 Å from the guest)."}, "F": {"energy, eV": 0.51, "form": "The guest is on a site of Ta, 0.29 Å from its centre. Empty site: Ta (5.2 Å from the guest)."}}, "hops": [{"from": "A", "to": "B", "in which": "an atom of Ta moves 2.98 Å", "top, eV": 3.87}, {"from": "B", "to": "C", "in which": "an atom of Ta moves 2.84 Å", "top, eV": 4.06}, {"from": "C", "to": "D", "in which": "the guest moves 2.56 Å", "top, eV": 0.91}, {"from": "D", "to": "E", "in which": "an atom of Ta moves 2.86 Å", "top, eV": 3.59}, {"from": "E", "to": "F", "in which": "an atom of Ta moves 2.82 Å", "top, eV": 3.62}, {"from": "F", "to": "E", "in which": "an atom of Ta moves 2.82 Å", "top, eV": 3.62}, {"from": "E", "to": "D", "in which": "an atom of Ta moves 2.86 Å", "top, eV": 3.59}, {"from": "D", "to": "C", "in which": "the guest moves 2.56 Å", "top, eV": 0.91}, {"from": "C", "to": "B", "in which": "an atom of Ta moves 2.84 Å", "top, eV": 4.06}, {"from": "B", "to": "A", "in which": "an atom of Ta moves 2.98 Å", "top, eV": 3.87}, {"from": "A", "to": "A", "in which": "the guest moves 1.88 Å", "top, eV": 0.44}]}, "run_times": ["r²SCAN relaxation of the perfect supercell, in our DFT code (108 atoms): 62 s on 16 vCPUs (AMD EPYC).", "r²SCAN single points at the full cutoff, on the fine mesh with a search for lower electronic states, and on the coarse mesh, in our DFT code, 11 runs (107 to 108 atoms): 320 to 568 s each on 32 vCPUs (AMD EPYC, Intel Xeon).", "single points in PBEsol, RPBE, optB86b-vdW, in our DFT code, 4 runs (107 to 108 atoms): 112 to 1,440 s each on 8 vCPUs (AMD EPYC, Intel Xeon).", "relaxations of a reference crystal or molecule in each functional, in our DFT code, 8 runs (1 to 9 atoms): 5 to 60 s each on 8 vCPUs (AMD EPYC).", "a search for forms and paths with the learned potential PET-OMat-S 1.0, which only proposes structures (107 atoms): 1,022 s on 8 vCPUs (AMD EPYC).", "a stretch of the search for the lowest path, which is many r²SCAN relaxations and elastic bands, in our DFT code, 4 runs (107 atoms): 1,573 to 3,008 s each on 16 vCPUs (AMD EPYC).", "single points in HSE06, in our DFT code (107 atoms): 63 s on one H200.", "a search for single sites' forms with the learned potential PET-OMat-S 1.0, which only proposes structures, 2 runs (107 to 108 atoms): 115 to 506 s each on 4 vCPUs (AMD EPYC).", "r²SCAN relaxations of one site, in our DFT code, 2 runs (107 to 108 atoms): 113 to 264 s each on 8 vCPUs (AMD EPYC)."]}